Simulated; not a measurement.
{"series": "cyclo[C(CCH3)CHCHCHCH]*, on the clean faces of conductors", "what_changes": "the face", "about": "These values are gathered from the members' own records, and the series may have further members that aren't given here. A pair of members is compared in the methods that have both. The methods disagree on it if two put it in opposite orders, each by more than any stated margin, and it's otherwise too close to tell if one is within that margin. Signs are counted likewise. A percentage is null where the mean size is within the margin. Agreement between methods doesn't show that they're right.", "quantities": [{"quantity": "the energy of 7 CH4(g) → cyclo[C(CCH3)CHCHCHCH]* + 10.5 H2(g), in eV", "methods_and_checks": ["Plane-wave PAW DFT. rev-vdW-DF2 made the structures and vibrations, from starts that learned potentials proposed, and r²SCAN+rVV10, optB88-vdW and RPBE are single points on those structures. optB88-vdW is close kin to rev-vdW-DF2, so their agreement shows little, and RPBE has no dispersion, so it binds large fragments too weakly. A star marks what is adsorbed. Each fragment is alone in its cell on a clean face, where a film that grows is crowded and rough. Energies are electronic, with no zero-point energy unless they say so. Against 9 binding energies of H, O and small molecules on Ru, Rh and Ir, derived from measurements, the mean absolute error was 0.33 eV (29% of the mean size) in rev-vdW-DF2, 0.49 (43%) in r²SCAN+rVV10, 0.33 (29%) in optB88-vdW and 0.29 (25%) in RPBE. In rev-vdW-DF2, all of them were too strong. RPBE's error is mostly that of NH₃ and two alkanes, which it binds too weakly or not at all. In rev-vdW-DF2, 7 differences between them of over 0.2 eV (0.61 on average) were 25% off, and 100% had the right sign. So rev-vdW-DF2 missed our pass mark (0.2 eV and 25%, with differences under 50% off and 85% right in sign). Trends between faces are barely tested. No measured case had a halogen, a precursor or a large ligand, or was on Mo or a compound."], "members": [{"member": "CoSi₂(110)", "note": "It moves distant atoms of the slab by up to 0.45 Å, so its energy may include a change of the face itself.", "rev-vdW-DF2": 6.36, "r²SCAN+rVV10": 7.1, "optB88-vdW": 6.36, "RPBE": 8.74}, {"member": "CoSi₂(111)", "rev-vdW-DF2": 7.38, "r²SCAN+rVV10": 8.11, "optB88-vdW": 7.42, "RPBE": 9.53}, {"member": "NiAl(110)", "rev-vdW-DF2": 7.8, "r²SCAN+rVV10": 8.63, "optB88-vdW": 7.79, "RPBE": 10.05}], "agreement": {"margin": 0.05, "all methods but RPBE": {"on_each_member's_sign": {"agree": 3, "disagree": 0}, "on_each_pair's_order": {"agree": 3, "disagree": 0}}, "all methods": {"on_each_member's_sign": {"agree": 3, "disagree": 0}, "on_each_pair's_order": {"agree": 3, "disagree": 0}}, "r²SCAN+rVV10 against rev-vdW-DF2": {"on_each_member's_sign": {"agree": 3, "disagree": 0}, "on_each_pair's_order": {"agree": 3, "disagree": 0}, "mean_difference": 0.767, "mean_absolute_difference_as_percent_of_the_mean_size": 10.7, "mean_absolute_difference_in_changes_between_members_as_percent_of_their_mean_size": 6.9}, "optB88-vdW against rev-vdW-DF2": {"on_each_member's_sign": {"agree": 3, "disagree": 0}, "on_each_pair's_order": {"agree": 3, "disagree": 0}, "mean_difference": 0.01, "mean_absolute_difference_as_percent_of_the_mean_size": 0.2, "mean_absolute_difference_in_changes_between_members_as_percent_of_their_mean_size": 3.5}, "RPBE against rev-vdW-DF2": {"on_each_member's_sign": {"agree": 3, "disagree": 0}, "on_each_pair's_order": {"agree": 3, "disagree": 0}, "mean_difference": 2.26, "mean_absolute_difference_as_percent_of_the_mean_size": 31.5, "mean_absolute_difference_in_changes_between_members_as_percent_of_their_mean_size": 16.0}}}]}